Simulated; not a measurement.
{"formula": "YVRh2Sb2", "space_group": "Pmn2_1", "property": "orbital make-up of the electronic states", "method": {"name": "r²SCAN, with Löwdin's projections of the states", "program": "our DFT code", "known_error": "In our tests on 61 crystals, our DFT code and VASP agreed within 0.05 eV on a centre and 1 point on a share nine times in ten, but another choice of orbitals often changes a share by 10 to 60% of itself, and typically moves a centre by 0.1 eV, or by 0.3 for an early metal's d and 0.7 for a metal's p."}, "notes": ["Our DFT code projects the states on free atoms' orbitals, made orthogonal by Löwdin's method, and our own script averages over energy, so counts and shares are approximate.", "A shell's centre is the mean energy of the middle 80% of its filled states, over all its element's atoms, and its marks are the means around their 10% and 90% points. Its count includes its share of the bonds, so a formally empty shell has one too.", "Energies are from the valence-band top, and states are counted down to −12 eV, or −17 for Y 4d, V 3d, Sb 5s and Sb 5p. A shell may have gaps between its marks, so its centre is a mean and needn't be a level. Weight in a distant band can pull a mark far out, and the centre too.", "The shares of the highest filled and the lowest empty state are means over any states that are degenerate with them. Those within 0.3 eV can differ, since a flatter band nearby can outweigh that state.", "The rest of the states lies in shells that aren't named, such as most elements' outer s, or in no orbital, as between the atoms. Most metals' empty p shells aren't projected on, so their neighbours' counts and shares take in part of that weight.", "The d shell of Y is wide enough to take in part of the neighbours' states, so its weight in the filled states can be too high.", "These states are calculated without spin–orbit coupling, which would split Sb 5p."], "caution": "The crystal's structure or ground state is in some doubt; see the notes after the results.", "values": {"filled_shells": {"Y 4d": {"electrons_per_atom": 2.2, "centre_eV": -2.31, "lower_mark_eV": null, "upper_mark_eV": -0.4}, "V 3d": {"electrons_per_atom": 3.8, "centre_eV": -1.76, "lower_mark_eV": -4.1, "upper_mark_eV": -0.4}, "Rh 4d": {"electrons_per_atom": 8.4, "centre_eV": -2.8, "lower_mark_eV": -4.4, "upper_mark_eV": -1.2}, "Sb 5s": {"electrons_per_atom": 1.5, "centre_eV": -9.88, "lower_mark_eV": -10.4, "upper_mark_eV": -6.6}, "Sb 5p": {"electrons_per_atom": 3.6, "centre_eV": -3.21, "lower_mark_eV": -5.0, "upper_mark_eV": -0.7}}, "shares_within_0.3_eV_of_the_valence_band_top_percent": {"V 3d": 31, "Rh 4d": 22, "Y 4d": 22, "Sb 5p": 19, "the rest": 5}, "shares_within_0.3_eV_of_the_conduction_band_bottom_percent": {"V 3d": 80, "Rh 4d": 11, "Sb 5p": 5, "Y 4d": 2, "Sb 5s": 1, "the rest": 2}, "shares_of_the_highest_filled_state_percent": {"V 3d": 36, "Y 4d": 32, "Rh 4d": 15, "Sb 5p": 13, "the rest": 4}, "shares_of_the_lowest_empty_state_percent": {"V 3d": 85, "Rh 4d": 9, "Sb 5p": 3, "Y 4d": 1, "the rest": 2}}, "structure": {"cell": {"a": 4.444, "b": 8.84, "c": 6.272}, "sites": [["Y", "2a", 0, 0.1236, 0], ["V", "2a", 0, 0.6173, 0.0228], ["Rh", "2a", 0, 0.3943, 0.2793], ["Rh", "2a", 0, 0.8377, 0.2289], ["Sb", "2a", 0, 0.1336, 0.4953], ["Sb", "2a", 0, 0.6213, 0.5372]], "relaxed_in": "r²SCAN", "starting_structure": "a calculated one from the Open Quantum Materials Database"}, "ground_state": {"method": "r²SCAN", "program": "our DFT code", "energy_above_hull_meV_per_atom": 0, "magnetic_order": "none"}, "notes_on_the_results": {"notes": ["Part of Y 4d lies far down, among the s bands, which pull its lower mark down to −7.2 eV, so that isn't given as a value.", "The remaining notes are on the crystal's structure and ground state.", "In r²SCAN, a gap as narrow as this crystal's is often half the real one, or less."]}, "run_times": {"this_property": ["Our DFT code, r²SCAN single point with density of states (12 atoms, 140 k-points, 819-point k-mesh for the density of states): 48 s on 16 vCPUs (AMD EPYC)."]}}